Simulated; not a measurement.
{"formula": "CaCl2", "space_group": "Pnnm", "property": "relaxed structure and ground state", "method": {"name": "vdW-DF3-opt2", "program": "VASP 6.6.1", "in_general": "The crystal is relaxed with density functional theory in VASP, a plane-wave PAW code, using vdW-DF3-opt2, a nonlocal van der Waals functional, with spin. DFT starts from a learned potential's guess (PET-MAD or PET-OMat) where that lies near the starting structure, and from the starting structure too where the guess goes far. A few collinear magnetic orders are tried wherever a moment survives, and the relaxation keeps the starting symmetry unless such an order lowers it. All this is at 0 K, for perfectly ordered crystals, without zero-point energy, spin–orbit coupling or a Hubbard U. VASP gives the energies, forces and stresses, and our own optimiser moves the atoms and the cell, with the stress corrected for the finite cutoff."}, "structure": {"cell": {"a": 6.144, "b": 6.451, "c": 4.112}, "sites": [["Ca", "2a", 0, 0, 0], ["Cl", "4g", 0.2608, 0.342, 0]], "relaxed_in": "vdW-DF3-opt2", "starting_structure": "a measured one from the Crystallography Open Database", "before_relaxation": {"space_group": "Pnnm", "cell": {"a": 6.24, "b": 6.43, "c": 4.2}, "sites": [["Ca", "2a", 0, 0, 0], ["Cl", "4g", 0.275, 0.325, 0]]}}, "values": {"volume_Å3_per_atom": 27.16, "density_g_per_cm3": 2.26, "formation_energy_eV_per_atom": -2.635, "band_gap_eV": 5.35, "least_direct_gap_eV": 5.35, "magnetic_order": "none"}, "measured": ["Measured at an unlisted temperature: a = 6.240 Å, b = 6.430 Å and c = 4.200 Å (Zeitschrift für Kristallographie 90, 374, 1935; COD 1011280). Cells that old were often given in kX units, and so may be 0.2% too short. The relaxed volume is 3.3% smaller. In the measured cell, the relaxed fractional coordinates put every atom within 0.15 Å of its measured place."], "notes_on_the_results": {"notes": ["Relaxed CaCl₂: space group Pnnm, 6 atoms in the primitive cell, 27.16 Å³ per atom, 2.26 g/cm³", "Neighbours: Ca has 6 Cl at 2.73 Å [CaCl₆ octahedron, angles 82 to 98°]. Cl has 3 Ca at 2.73 Å.", "Formation energy: −2.635 eV per atom, from fcc Ca (space group Fm-3m) and Cl₂ molecules.", "Magnetism: no moments survive from a start with parallel spins.", "Band gap (vdW-DF3-opt2): 5.35 eV, direct, at Γ."]}, "run_times": {"this_calculation": ["VASP, vdW-DF3-opt2 single point, 2 runs (6 atoms): 19 s (24 k-points, spin-polarised, light settings) and 68 s (128 k-points) on 16 vCPUs.", "The learned potential PET-OMat, finite-difference Hessian to precondition DFT's relaxation (6 atoms): 9 s on 4 vCPUs (AMD EPYC).", "VASP, vdW-DF3-opt2 relaxation (6 atoms, 24 k-points, 5 steps): 76 s on 16 vCPUs (AMD EPYC).", "VASP, vdW-DF3-opt2 single point with band energies (6 atoms, 54 k-points, bands at 98 k-points): 42 s on 16 vCPUs (AMD EPYC).", "Together these used 55 vCPU-minutes."]}}